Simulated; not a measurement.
{"formula": "FeOsTe4", "space_group": "P2/m", "property": "spin–orbit splittings at the band edges", "method": {"name": "r²SCAN with spin–orbit coupling", "program": "dft", "known_error": "In our tests on 11 semiconductors with no atom heavier than tellurium, r²SCAN's split-off energies were typically 5% under the measured ones (in Carrier and Wei, arXiv:cond-mat/0403409), while its gaps are usually too narrow, and its spin splittings have had only one test against measurement (Sakano et al., arXiv:1205.3005)."}, "notes": ["The bands, and so the gap, were made self-consistent with spin–orbit coupling, with no atom moved.", "The crystal has an inversion, which with time reversal keeps every level twofold, so no band's spins are split.", "Coordinates of k are in the reciprocal axes of the conventional cell."], "caution": "The crystal's structure or ground state is in some doubt; see the notes after the results.", "structure": {"cell": {"a": 5.296, "b": 3.983, "c": 6.346, "beta": 89.8}, "sites": [["Fe", "1a", 0, 0, 0], ["Os", "1h", 0.5, 0.5, 0.5], ["Te", "2m", 0.2177, 0, 0.6396], ["Te", "2n", 0.2722, 0.5, 0.1306]], "relaxed_in": "r²SCAN", "starting_structure": "a calculated one from the Open Quantum Materials Database"}, "values": {"r²SCAN_gap_without_the_coupling_eV": 0.55, "r²SCAN_gap_with_the_coupling_eV": 0.52, "valence_top_at": "near k = (0.33, 0, 0.06)", "conduction_bottom_at": "zone-boundary point k = (0, 0.5, 0.5)", "valence_spin_splitting_meV": 0, "valence_spin_splitting_coefficient_α_eV_Å": 0, "conduction_spin_splitting_meV": 0, "conduction_spin_splitting_coefficient_α_eV_Å": 0}, "ground_state": {"method": "r²SCAN", "program": "dft", "energy_above_hull_meV_per_atom": 23, "magnetic_order": "none"}, "notes_on_the_results": {"notes": ["Without the coupling, neither edge is a threefold level that lies clear of the other bands, so no split-off energy is given.", "The remaining notes are on the crystal's structure and ground state.", "Without spin–orbit coupling, a narrow gap in r²SCAN of a compound of Sb, Te, Hg or Tl can be too wide as well as too narrow."]}, "run_times": {"this_property": ["r²SCAN+SOC single point with band energies (6 atoms, 120 k-points, with a search for the band edges over many further k-points): 12 s on 16 vCPUs (Intel Xeon)."]}}